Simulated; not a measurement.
{"formula": "CsZnAcF6", "space_group": "Imma", "property": "relaxed structure and formation energy", "method": {"name": "r²SCAN", "program": "dft", "known_error": "On oxides and halides in our tests, it missed measured formation enthalpies by 0.07 eV per atom and volumes by 1% on average."}, "notes": ["A learned potential took the relaxation's first steps, and DFT finished it. No distortion of lower symmetry was looked for, except any that an order of spins or orbitals brings, so the crystal may be unstable against one.", "The values with spin–orbit coupling rest on a further run, with no atom moved. All the others leave it out.", "The hull is built from a list of measured and predicted phases of these elements, in the same method. Most of those were relaxed by a learned potential and then loosely by DFT, which in a few left the potential's cell as it was.", "A label such as F1 counts that element's sites, in the structure's order.", "The formation energy is relative to bcc Cs, hcp Zn, fcc Ac and F₂ molecules.", "Our list of phases has no other structure of this formula, so none was compared.", "Actinium has no stable isotope, so this crystal is radioactive.", "The gap of a halide in r²SCAN is typically 25 to 35% too narrow, by our tests."], "structure": {"cell": {"a": 7.666, "b": 8.315, "c": 10.353}, "sites": [["Cs", "4e", 0, 0.25, 0.5818], ["Zn", "4c", 0.25, 0.25, 0.25], ["Ac", "4a", 0, 0, 0], ["F", "4e", 0, 0.25, 0.1681], ["F", "4e", 0, 0.25, 0.8762], ["F", "16j", 0.2263, 0.0749, 0.3828]], "relaxed_in": "r²SCAN", "before_relaxation": {"source": "a calculated one from the Alexandria database", "space_group": "Imma", "cell": {"a": 7.811, "b": 8.363, "c": 10.52}, "sites": [["Cs", "4e", 0, 0.25, 0.5829], ["Zn", "4c", 0.25, 0.25, 0.25], ["Ac", "4a", 0, 0, 0], ["F", "4e", 0, 0.25, 0.168], ["F", "4e", 0, 0.25, 0.8778], ["F", "16j", 0.2303, 0.0729, 0.3837]]}}, "values": {"formation_energy_eV_per_atom": -3.499, "energy_above_hull_meV_per_atom": 87, "cohesive_energy_eV_per_atom": 4.72, "band_gap_eV": 5.44, "gap_is_direct": true, "least_direct_gap_eV": 5.44, "density_g_per_cm3": 5.43, "volume_Å3_per_atom": 18.33, "magnetic_order": "none", "formation_energy_with_spin_orbit_eV_per_atom": -3.497, "band_gap_with_spin_orbit_eV": 5.44, "least_direct_gap_with_spin_orbit_eV": 5.44, "dimensions_of_bonding": 3, "is_polar": false, "nearest_neighbours_Å": {"Zn–F": 2.01, "Ac–F": 2.44, "Cs–F": 3.05}, "neighbours": {"Cs": "9 F (1 at 3.05, 4 at 3.06 and 4 at 3.23 Å) [2 more F at 3.86 Å]", "Zn": "6 F (4 at 2.01 and 2 at 2.10 Å) [ZnF₆ octahedron, angles 79 to 101°]", "Ac": "8 F (2 at 2.44, 4 at 2.50 and 2 at 2.71 Å)", "F1": "2 Zn at 2.10 Å (132° apart) and 2 Ac at 2.71 Å", "F2": "2 Ac at 2.44 Å (117° apart) and 1 Cs at 3.05 Å", "F3": "1 Zn at 2.01 Å, 1 Ac at 2.50 Å and 2 Cs at 3.06 and 3.23 Å"}, "shortest_distances_of_other_pairs_Å": {"Zn–Zn": 3.83, "Zn–Ac": 3.83, "Cs–Zn": 3.93}, "lowest_mixture_of_other_formulas": [{"formula": "CsZnF3", "space_group": "R-3m", "share_of_atoms": 0.556, "formation_energy_eV_per_atom": -2.793, "structure_is_from": "our own calculations"}, {"formula": "AcF3", "space_group": "P6_3cm", "share_of_atoms": 0.444, "formation_energy_eV_per_atom": -4.577, "structure_is_by_analogy": true}], "energy_above_that_mixture_meV_per_atom": 87}, "notes_on_the_results": {"notes": ["Through its 6 F, Zn shares edges with 4 Ac, and corners with 2 Zn (Zn–F–Zn 132°). Through its 8 F, Ac shares edges with 4 Zn and 2 Ac. That count leaves out Cs.", "No moments survive from a start with parallel spins.", "The band gap is direct, at Γ. The valence bands are as high at the zone-boundary point k = (0, 0, 1), to within 0.01 eV. Here k is in the reciprocal axes of the conventional cell."]}, "run_times": {"relaxation_and_ground_state": ["The learned potential PET-MAD, first guess at the structure, which DFT may not use (18 atoms): 17 s on 4 vCPUs (AMD EPYC).", "r²SCAN single point, 3 runs (18 atoms): from 31 s (3×3×3 k-mesh) to 76 s (5×5×5 k-mesh) on 4 vCPUs (Intel Xeon), summing to 2.9 min.", "r²SCAN relaxation (18 atoms, 3×3×3 k-mesh, 7 steps): 1.7 min on 4 vCPUs (Intel Xeon).", "r²SCAN single point with band energies (18 atoms, 3×3×3 k-mesh, bands at 53 k-points): 15 s on 16 vCPUs (Intel Xeon).", "r²SCAN single point with band energies (18 atoms, 3×3×3 k-mesh, bands at 20 k-points): 47 s on 4 vCPUs (Intel Xeon).", "r²SCAN+SOC single point with band energies (18 atoms, 3×3×3 k-mesh, bands at 10 k-points): 91 s on 16 vCPUs (Intel Xeon).", "Together these used 51 vCPU-minutes."]}}